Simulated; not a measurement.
{"formula": "Ca4PtGa3", "space_group": "Pmm2", "property": "plasma frequency and Fermi velocity", "method": {"name": "r²SCAN", "program": "The DFT code and BoltzTraP2 26.3.1", "known_error": "In our tests on 28 metals, its plasma frequencies missed the measured ones by 13% in the median and were mostly too high, most of all in the magnets Fe and FeSn, at 1.7 and 2.6 times the measured."}, "notes": ["BoltzTraP2 interpolated the bands from 1204 irreducible k-points. The sums over the Fermi surface are at 300 K, without spin–orbit coupling. The plasma frequency is Drude's, unscreened. All electrons are taken to have one mean free path λ, which isn't calculated. Correlations that make electrons heavier are left out."], "values": {"plasma_frequency_eV": 3.42, "rms_fermi_velocity_1e5_m_per_s": 4.48, "resistivity_times_mean_free_path_1e-16_ohm_m2": 20.6, "lowest_plasma_frequency_eV": 1.83, "highest_plasma_frequency_eV": 4.51, "resistivity_times_mean_free_path_along_best_axis_1e-16_ohm_m2": 12.8, "resistivity_times_mean_free_path_along_worst_axis_1e-16_ohm_m2": 55.0}, "structure": {"cell": {"a": 4.233, "b": 4.323, "c": 11.084}, "sites": [["Ca", "1a", 0, 0, 0], ["Ca", "1b", 0, 0.5, 0.2962], ["Ca", "1c", 0.5, 0, 0.5157], ["Ca", "1d", 0.5, 0.5, 0.7954], ["Pt", "1a", 0, 0, 0.7099], ["Ga", "1b", 0, 0.5, 0.5946], ["Ga", "1c", 0.5, 0, 0.22], ["Ga", "1d", 0.5, 0.5, 0.0835]], "relaxed_in": "r²SCAN", "starting_structure": "a calculated one from the Alexandria database"}, "ground_state": {"method": "r²SCAN", "program": "dft", "energy_above_hull_meV_per_atom": 27, "magnetic_order": "none"}, "notes_on_the_results": {"notes": ["The plasma frequency is 4.51 eV along a, 3.37 along b and 1.83 along c, with a root mean square of 3.42. On their own k-mesh, these sums have 0.57 states per eV and atom at the Fermi level.", "The resistivity times λ is 12.8 × 10⁻¹⁶ Ω m² along a, 20.3 along b and 55.0 along c, with a harmonic mean of 20.6."]}, "run_times": {"this_property": ["r²SCAN single point with band energies (8 atoms, 240 k-points, bands at 82 k-points): 31 s on 4 vCPUs (AMD EPYC).", "r²SCAN single point with band energies, 6 runs (8 atoms, 240 k-points): from 12 s (bands at 180 k-points) to 37 s (bands at 1,204 k-points) on 16 vCPUs (AMD EPYC), summing to 2.0 min.", "BoltzTraP2, band interpolation and Boltzmann transport, 4 runs (8 atoms, 7 bands): from 3 s (82 irreducible k-points) to 12 s (1,204 irreducible k-points) on 4 vCPUs (AMD EPYC), summing to 22 s.", "Together these used 36 vCPU-minutes."]}}